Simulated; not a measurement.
{"material": "amorphous Ni₅₄Ta₄₀P₆", "nominal_atomic_percent": {"Ni": 54.0, "P": 6.0, "Ta": 40.0}, "how_its_cells_were_made": "The learned potential PET-MAD-S 1.6 cooled 6 melts of about 100 atoms (starting temperature 2400 to 2600 K) at 27 to 28 K/ps, with its pressure corrected to DFT's, to 45% of their starting temperature, and then to 300 K in a few ps. VASP, in r²SCAN at one k-point, without spin, then relaxed each glass's atoms and volume at 0 K. So fast a quench leaves more disorder than a real glass has, and the composition may really crystallise or unmix.", "cell": "Number 1 of 6. One cell's values scatter about the glass's.", "atoms_in_the_cell": {"Ni": 54, "P": 6, "Ta": 40}, "structure": {"method": "A learned potential's quench, relaxed in r²SCAN by VASP.", "cubic_cell_side_angstrom": 11.071, "positions_angstrom": {"Ni": [[5.67, 9.45, 8.0], [0.3, 4.36, 4.28], [1.97, 8.01, 7.56], [10.19, 0.38, 4.0], [9.65, 10.51, 9.28], [0.52, 5.64, 8.5], [1.81, 4.75, 2.37], [6.58, 0.06, 1.74], [4.78, 9.49, 5.57], [4.13, 6.88, 9.7], [9.24, 1.73, 10.13], [9.85, 3.05, 0.98], [5.96, 4.3, 0.58], [4.34, 0.42, 2.7], [7.95, 1.08, 3.63], [7.38, 2.26, 0.53], [6.18, 10.9, 4.26], [8.21, 8.54, 9.72], [9.24, 5.39, 8.16], [8.47, 1.11, 8.0], [3.42, 9.2, 9.36], [6.47, 2.14, 9.16], [0.95, 5.44, 0.09], [7.17, 6.35, 10.57], [1.72, 9.85, 0.11], [10.52, 4.0, 9.97], [2.3, 2.77, 4.83], [2.58, 5.06, 9.38], [4.77, 3.58, 4.83], [1.73, 1.4, 6.93], [3.35, 6.92, 2.74], [3.32, 8.04, 0.57], [0.11, 1.16, 8.85], [2.66, 9.48, 2.49], [1.04, 6.52, 3.77], [4.99, 7.02, 4.67], [5.82, 8.43, 10.1], [5.17, 5.22, 6.6], [6.95, 7.15, 3.17], [1.09, 4.05, 6.51], [8.08, 9.65, 7.63], [0.19, 0.84, 0.1], [0.06, 2.17, 5.33], [8.26, 10.72, 5.55], [1.41, 3.12, 8.69], [10.54, 5.12, 2.02], [0.44, 10.65, 2.08], [5.12, 5.15, 2.91], [0.97, 9.91, 8.76], [2.7, 5.76, 7.16], [8.8, 1.98, 5.75], [9.37, 4.43, 5.81], [9.56, 8.65, 5.77], [2.42, 0.77, 1.33]], "P": [[8.77, 6.55, 6.39], [0.82, 9.22, 6.23], [3.5, 3.11, 9.65], [6.68, 2.35, 5.13], [9.54, 7.62, 1.88], [4.9, 0.2, 9.17]], "Ta": [[3.0, 5.28, 4.73], [6.22, 2.74, 2.7], [4.27, 1.16, 5.09], [9.46, 6.38, 4.01], [8.05, 4.04, 9.97], [0.35, 6.46, 6.13], [3.5, 3.26, 7.14], [7.24, 10.98, 10.12], [6.28, 0.55, 6.98], [2.67, 8.29, 4.83], [1.51, 7.55, 9.9], [4.45, 10.2, 0.45], [10.17, 8.11, 8.22], [1.08, 7.46, 1.58], [3.49, 5.03, 0.59], [10.16, 3.03, 7.69], [5.22, 9.04, 3.07], [7.21, 3.62, 7.24], [2.49, 0.82, 9.66], [9.12, 0.66, 1.5], [1.82, 0.01, 4.51], [9.08, 3.32, 3.52], [4.41, 7.5, 7.22], [7.43, 8.73, 0.94], [0.51, 2.15, 2.78], [6.93, 5.08, 4.69], [10.42, 0.0, 6.74], [5.27, 4.74, 9.15], [8.35, 9.5, 3.39], [3.38, 2.78, 2.63], [9.81, 6.48, 10.59], [7.03, 8.28, 5.67], [10.34, 9.29, 0.15], [7.94, 5.26, 1.74], [1.51, 3.02, 0.24], [3.2, 10.47, 7.2], [5.38, 6.88, 1.07], [0.03, 8.92, 3.79], [4.83, 1.94, 0.27], [7.03, 6.88, 8.2]]}}, "density": {"method": "The volume that VASP's r²SCAN gave after the learned potential's quench.", "known_error": "Against 31 measured amorphous metals it was 3% high on average, and its root-mean-square error in a change was 9%.", "g_per_cm3": 13.0}, "resistivity": {"method": "Calculated by the Kubo–Greenwood formula, in r²SCAN without spin, by our plane-wave PAW DFT code, at 500 eV on a shifted 3×3×3 mesh. The formula's delta function is broadened to a half-width of 0.1 eV at 1/e of its height. The conductivity is averaged over the axes. The structure is VASP's relaxed one, with no thermal motion, so the temperature enters only by the Fermi function. Spin–orbit coupling, localisation beyond the cell, and a real sample's impurities, voids and surfaces are left out.", "known_error": "It narrowly missed our bar on 93 measured amorphous metals with under 40% of Mn, Fe and Co. It was about 10% low on average, and the root-mean-square error of the logarithm was 26% (32% among films), against 53% for one constant. By a split made afterwards, the 71 that are based on transition metals give 21% against 28%, with 83% of clearly different pairs in the right order, where our bar is 85%. All ten that measure over 300 µΩ cm came out at 0.4 to 0.7 of that. Only one of the 93 held nitrogen, and none was a boride or phosphide of an early transition metal.", "cautions": ["Some of these results are doubtful; see the notes after them."], "at_300_k_microohm_cm": 156.0, "at_other_broadenings_microohm_cm": {"0.05 eV": 162.0, "0.2 eV": 154.0, "0.4 eV": 152.0}, "notes_on_the_results": {"cautions": ["In this cell, Bragg reflections are stronger than in most of our glasses, and such partial order can lower the resistivity.", "Among the checked alloys that were calculated at 100 to 200 µΩ cm, one constant did as well as this method (22%), so a small difference from another such alloy may not be real."]}}, "density_of_states": {"method": "Our sums over the same levels, in r²SCAN without spin, by our plane-wave PAW DFT code, each broadened by exp(−x²/s²) with s = 0.15 eV, and counting both spins.", "known_error": "It wasn't checked against measurements. A measured Sommerfeld coefficient is larger than the bare one, by the electrons' coupling to vibrations and spins.", "at_the_fermi_level_per_ev_and_atom": 0.77}, "run_times": ["r²SCAN ground state and Kubo–Greenwood sums in our DFT code (100 atoms): 303 s on 16 vCPUs (AMD EPYC)."]}